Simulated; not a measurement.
{"formula": "ScGaO3", "space_group": "R-3", "property": "lattice thermal conductivity", "of": {"temperature_K": 600}, "method": {"name": "the phonons' Boltzmann equation with three-phonon, four-phonon and isotope scattering, and wave-like tunnelling between branches, on forces from r²SCAN", "program": "The DFT code, phono3py 4.13 and FourPhonon 1.3, with our own scripts for the force constants", "known_error": "In our test of r²SCAN near 300 K on 7 crystals with such strongly damped phonons, it was typically a factor of 1.4 from the measured value, and mostly too low."}, "notes": ["The crystal is taken as perfectly ordered, and any mixing of its elements on one kind of site, as in a solid solution, would usually lower the conductivity, and greatly if their masses differ widely.", "The conductivity is a mean over directions, for the perfect lattice as it is at 0 K, whether or not that survives to this temperature.", "The force constants were fitted to the forces in 142 randomly displaced supercells, with Born charges found by perturbation theory with r²SCAN.", "The strongest bonds set the cubic forces' share, which says little of a loosely held atom.", "The carriers' medians are weighted by the heat that each mode carries, and that of the free path needn't be the product of the other two. These medians follow whichever modes still carry the heat, so more scattering can raise them.", "Branches are counted from the lowest at each wavevector.", "The phonons' mesh has 1,089 wavevectors, and a listed mode's share of the heat is that of all its equivalent wavevectors together. The modes nearest Γ also stand for the longer waves that the mesh misses, so their shares, and those of the lowest frequencies, depend on the mesh.", "Tunnelling between branches is in the conductivity, and is left out of the shares of the heat and of the medians.", "Wavevectors q are in the reciprocal axes of the conventional cell.", "The remaining notes are on the crystal's structure and ground state.", "The gap in r²SCAN is typically 20 to 30% too narrow, by our tests."], "caution": "Some of these results are doubtful; see the notes after them.", "values": {"conductivity_W_per_m_K": 5.4, "conductivity_by_axis_W_per_m_K": {"a": 5.4, "b": 5.4, "c": 5.2}, "isotopically_pure_conductivity_W_per_m_K": 5.4, "conductivity_in_100_nm_grains_W_per_m_K": 4.2, "conductivity_by_axis_within_one_100_nm_grain_W_per_m_K": {"a": 4.3, "b": 4.3, "c": 3.9}, "frequency_below_which_heat_is_carried_in_100_nm_grains_cm-1": {"50%": 108, "90%": 294}, "percent_of_heat_by_the_lowest_three_branches_in_100_nm_grains": 72, "lattice_thermal_diffusivity_mm2_per_s": 1.5, "isochoric_heat_capacity_MJ_per_m3_K": 3.61, "heat_carriers": {"median_free_path_nm": 21, "median_speed_km_per_s": 4.2, "median_lifetime_ps": 4.1, "percent_of_heat_capacity_that_carries_half_the_heat": 0.54}, "frequency_below_which_heat_is_carried_cm-1": {"50%": 85, "90%": 245}, "percent_of_heat_by_frequency_cm-1": {"0 to 50": 20, "50 to 100": 38, "100 to 150": 19, "150 to 200": 7, "200 to 250": 6, "250 to 300": 2, "300 to 350": 2, "over 350": 5}, "percent_of_heat_by_branch": {"1": 17, "2": 35, "3": 27, "4": 2, "5": 2, "6": 3, "7 to 30": 15}, "modes_that_carry_the_most_heat": [{"branch": 3, "at": "q = (1/11, 0, 0)", "equivalent_wavevectors": 6, "frequency_cm-1": 57, "speed_km_per_s": 8.3, "lifetime_ps": 14, "percent_of_heat": 7.6}, {"branch": 2, "at": "q = (1/11, 0, 0)", "equivalent_wavevectors": 6, "frequency_cm-1": 33, "speed_km_per_s": 4.8, "lifetime_ps": 34, "percent_of_heat": 6.1}, {"branch": 2, "at": "q = (1/11, 0, 1/3)", "equivalent_wavevectors": 6, "frequency_cm-1": 47, "speed_km_per_s": 4.5, "lifetime_ps": 27, "percent_of_heat": 4.3}, {"branch": 3, "at": "q = (0, 0, 1/3)", "equivalent_wavevectors": 2, "frequency_cm-1": 62, "speed_km_per_s": 7.5, "lifetime_ps": 20, "percent_of_heat": 4.0}, {"branch": 2, "at": "q = (0, 1/11, 1/3)", "equivalent_wavevectors": 6, "frequency_cm-1": 49, "speed_km_per_s": 4.7, "lifetime_ps": 18, "percent_of_heat": 3.1}, {"branch": 3, "at": "q = (1/11, 0, 1/3)", "equivalent_wavevectors": 6, "frequency_cm-1": 83, "speed_km_per_s": 7.8, "lifetime_ps": 5.0, "percent_of_heat": 2.4}, {"branch": 3, "at": "q = (0, 1/11, 1/3)", "equivalent_wavevectors": 6, "frequency_cm-1": 80, "speed_km_per_s": 7.5, "lifetime_ps": 4.4, "percent_of_heat": 1.9}, {"branch": 3, "at": "q = (1/11, 1/11, 0)", "equivalent_wavevectors": 6, "frequency_cm-1": 98, "speed_km_per_s": 8.0, "lifetime_ps": 4.7, "percent_of_heat": 1.9}], "heat_capacity_weighted_anharmonic_linewidth_percent_of_frequency": 4.9, "cubic_forces_at_classical_thermal_displacements_percent_of_harmonic": 20, "four_phonon_percent_of_heat_carrying_phonons_scattering": 9, "tunnelling_percent_of_conductivity": 16}, "structure": {"cell": {"a": 5.157, "c": 13.856}, "sites": [["Sc", "6c", 0, 0, 0.141], ["Ga", "6c", 0, 0, 0.3519], ["O", "18f", 0.0158, 0.3099, 0.2529]], "relaxed_in": "r²SCAN", "starting_structure": "a calculated one from the Alexandria database"}, "ground_state": {"method": "r²SCAN", "program": "dft", "energy_above_hull_meV_per_atom": 56, "magnetic_order": "none"}, "notes_on_the_results": {"notes": ["The conductivity would be 8% higher without four-phonon scattering, and unchanged in the relaxation-time approximation.", "Our own correction for the longest sound waves, which phono3py's mesh samples poorly, gives 12% of the conductivity.", "The grains' walls are taken to scatter every phonon. The conductivity in grains includes 0.87 W/(m K) of tunnelling, which was calculated again with the walls' scattering added to the modes' widths. The values by axis within one grain include tunnelling.", "Tunnelling isn't calculated again for the mean values without four-phonon scattering and with one isotope of each element, but is held at 0.87 W/(m K).", "By the fitted force constants, the lowest optical mode at Γ is 174 cm⁻¹, moving the atoms mostly along c, with 85% of its kinetic energy on Ga and 15% on Sc; and the lowest mode of the waves that double the cell, at q = (0, 1/2, 1), is 124 cm⁻¹, with 62% of its kinetic energy on Ga, 21% on Sc and 17% on O. A mode can be low because its atoms are heavy, so these shares needn't show which atom is held most loosely.", "At 600 K its phonons are strongly damped. Heat then also shifts their frequencies, which is left out, and can change the value by a third or more.", "A separate calculation of its harmonic spectrum, by frozen waves, found no imaginary mode at its own wavevectors.", "The remaining notes are on the crystal's structure and ground state.", "The crystal lies 56 meV per atom above another structure of this formula, one from the Materials Project in space group P6_3cm."]}, "run_times": {"this_property": ["Drawing of randomly displaced supercells: 2 s on 4 vCPUs (Intel Xeon).", "r²SCAN single point, 144 runs: from 6 s (30 atoms, 12 k-points) to 24 s (50 atoms, 9 k-points) on 4 vCPUs (AMD EPYC), summing to 32 min.", "r²SCAN single point, 2 runs (50 atoms, 12 k-points): 7 to 9 s each on 16 vCPUs (AMD EPYC).", "r²SCAN DFPT permittivity and Born charges with their ground state (10 atoms, 98 k-points, further k-points of its own for the field's response): 7 s on 16 vCPUs (AMD EPYC).", "phono3py and FourPhonon, phonon Boltzmann transport with three-phonon scattering and randomly sampled four-phonon processes, after a fit of force constants to given forces (10 atoms, 1,089 three-phonon q-points): 4.1 min on 16 vCPUs (Intel Xeon).", "Together these used 3.4 vCPU-hours."]}}